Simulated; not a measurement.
{"step": "SiCl2I* → SiCl2* + I*", "face": "CoSi₂(111)", "about": "Part of a network of reactions for the thermal atomic layer deposition of CoSi2 on itself. The slab was cut from the crystal at rev-vdW-DF2's lattice (a = 5.349 Å), and is 10.7 Å thick, with its lowest 50% of atoms held and Si outermost. In rev-vdW-DF2 it had the lowest surface energy of 18 endings of 9 low-index faces that aren't polar, each in its smallest cell, at chemical potentials midway between those of the film's equilibria with its two neighbouring solids. In rev-vdW-DF2's tests of this slab with Cl, CO and an adatom, a finer k-mesh than the energies' moved an energy of adsorption by up to 0.02 eV (1.6%), a wider cell (where the site was the same) by 0.01 eV (1.2%), and more held layers by 0.09 eV (7.5%), where the percentages are of those energies' mean size.", "method": "Plane-wave PAW DFT in our DFT code. rev-vdW-DF2 made the structures and vibrations, from starts that learned potentials proposed, and r²SCAN+rVV10, optB88-vdW and RPBE are single points on those structures. optB88-vdW is close kin to rev-vdW-DF2, so their agreement shows little, and RPBE has no dispersion, so it binds large fragments too weakly. A star marks what is adsorbed. Each fragment is alone in its cell on a clean face, where a film that grows is crowded and rough. Energies are electronic, with no zero-point energy unless they say so. The slab is Co36Si72, with its lowest 54 atoms held, in a cell of 1.12 nm² by 27.5 Å, with a dipole correction. Its k-mesh is 2×2 shifted for structures and 3×3 shifted for energies, which are extrapolated from a Gaussian smearing of 0.2 eV. Each energy had a search for lower electronic states. rev-vdW-DF2's also tested for a magnet, and the other methods have spin only where it found one. Wavenumbers are with the slab held still, so by the reduced mass the stretch of a bond to one of its atoms is too low, by up to about half where that atom is much the lighter. Reactants and products are each at their lowest found, and apart, from runs that aren't among those timed here. Atoms count as bonded within 1.22 times the sum of their covalent radii plus 0.1 Å, and hollows of different stacking aren't told apart.", "search": "The learned potential PET-MAD began 18 scans and 40 guesses with the bonds half made, and refined the lowest, which it also tried at 24 other places. Another learned potential climbed from 32 copies of the lowest tops. DFT tried 2 of the lowest paths, and a lower one may exist. Moves between sites and conformers are taken to be faster than the step. One calculator jumped between all these structures, which is the likely cause of any warning on its trajectory's energy.", "known_errors": ["Against 15 barriers of small molecules on Ru, Rh, Ir and NiAl, derived from measurements (three are those of functionals that match molecular beams, one of them RPBE), the mean absolute error was 0.41 eV (46% of the mean size) in rev-vdW-DF2, 0.50 (55%) in r²SCAN+rVV10, 0.35 (39%) in optB88-vdW and 0.16 (18%) in RPBE. On average rev-vdW-DF2 put the 7 from the gas 0.56 eV (77%) too low, the 5 splittings on the surface 0.29 eV (31%) too low and the 3 recombinations 0.28 eV (22%) too high. In rev-vdW-DF2, 29 differences between them of over 0.2 eV (0.87 on average) were 58% off, and 86% had the right sign. So rev-vdW-DF2 missed our pass mark (0.2 eV and 25%, with differences under 50% off and 85% right in sign). RPBE met it. Trends between faces are barely tested. No measured case had a halogen, a precursor or a large ligand, or was on Mo or a silicide.", "A random 162 steps were searched again on PET-MAD alone, about three times as hard and from another seed. In rev-vdW-DF2 its top was over 0.1 eV lower (about 14% of a typical barrier) in 24, and that much higher in 11. Only 10 of the lower ones were converged saddles that lead to the products, and those were at most 0.5 eV lower.", "As a test of the program alone, VASP made r²SCAN+rVV10 single points on the same structures for 1099 steps of smaller fragments without spin. Its barriers differed from our DFT code's by a mean 0.004 eV (0.6% of their mean size), and by at most 0.03."], "outcome": "The top is a saddle that was converged on DFT's forces, with a negative curvature along its mode. DFT relaxations from its two sides gave the structures before and after it. Those could stop at 0.05 eV/Å, so either may be a shelf and no true minimum.", "top_above_the_reactants_eV": {"rev-vdW-DF2": 0.04, "r²SCAN+rVV10": -0.06, "optB88-vdW": 0.09, "RPBE": 0.06, "range": "0.15 eV, of values near zero (0.15 eV without RPBE)"}, "reaction_energy_eV": {"rev-vdW-DF2": -0.38, "r²SCAN+rVV10": -0.57, "optB88-vdW": -0.3, "RPBE": -0.4, "range": "0.27 eV, 65% of their mean size (0.27 eV without RPBE)", "signs": "agree"}, "rates": {"about": "By transition-state theory, at kT/h over the highest in free energy of the top and the two sides, with no tunnelling, diffusion or count of equivalent paths. Where two fragments meet, a constant is per site, and is to be multiplied by both coverages. The adsorbate's atoms vibrate harmonically on a rigid slab, with imaginary modes and those under 50 cm⁻¹ raised to that, which understates the entropy of what is loosely bound.", "°C": [200, 300, 400], "forward": {"rev-vdW-DF2_zero_point_change_to_the_top_eV": -0.01, "rev-vdW-DF2_prefactor_over_the_top_at_300_°C_per_s": "2.0e+12", "log10_rate_constant_per_s": {"rev-vdW-DF2": [12.0, 12.0, 12.1], "r²SCAN+rVV10": [13.0, 12.9, 12.8], "optB88-vdW": [11.4, 11.5, 11.7], "RPBE": [11.8, 11.9, 11.9], "range": [1.6, 1.4, 1.1], "range_without_RPBE": [1.6, 1.4, 1.1]}}, "backward": {"rev-vdW-DF2_zero_point_change_to_the_top_eV": 0.0, "rev-vdW-DF2_prefactor_over_the_top_at_300_°C_per_s": "8.0e+11", "log10_rate_constant_per_s": {"rev-vdW-DF2": [7.5, 8.3, 8.8], "r²SCAN+rVV10": [6.5, 7.4, 8.1], "optB88-vdW": [7.7, 8.5, 9.0], "RPBE": [7.1, 7.9, 8.5], "range": [1.2, 1.1, 0.9], "range_without_RPBE": [1.2, 1.1, 0.9]}}}, "in_rev-vdW-DF2": {"apart": {"SiCl2I*": "Si to 1 Co", "SiCl2*": "Si to 1 Co and 1 Si", "I*": "I to 1 Co and 1 Si"}, "along_the_path": {"before": {"eV_against_the_top_on_the_structures_mesh": -0.03, "parting_Si2–I4_Å": 2.57, "bonded": "Si to 1 Co and 2 Si; I to 1 Si"}, "top": {"eV_against_the_top_on_the_structures_mesh": 0.0, "parting_Si2–I4_Å": 2.71, "bonded": "Si to 1 Co and 2 Si; I to 1 Si"}, "after": {"eV_against_the_top_on_the_structures_mesh": -0.39, "parting_Si2–I4_Å": 3.95, "bonded": "Si to 1 Co and 1 Si; I to 1 Co and 1 Si"}}, "at_the_top": {"bonds_to_the_slab_Å": {"Si2–Co(s)": [2.21], "Si2–Si(s)": [2.79, 2.9], "I4–Si(s)": [2.87]}, "own_bonds_Å": {"Cl1–Si2": 2.09, "Si2–Cl3": 2.09, "Si2–I4": 2.71}, "bader_charge_e": -0.12, "bader_charges_e": {"Cl1": -0.73, "Si2": 1.62, "Cl3": -0.72, "I4": -0.29}, "work_function_eV": {"clean": 5.15, "with_it": 5.15}, "d_band_centre_of_the_bonded_atoms_when_clean_eV": -1.26, "largest_move_of_a_slab_atom_Å": 0.26, "wavenumbers_cm-1": "21i 24 38 68 95 119 129 137 212 253 487 492", "structure_Å": "Cl1 0.00 0.00 2.86; Si2 -0.55 1.70 1.78; Cl3 0.15 3.24 3.02; I4 -3.16 1.63 2.54; Co(s) -0.46 1.83 -0.42; Si(s) -2.39 0.69 -0.06; Si(s) 1.51 0.72 -0.01"}}, "notes": ["In r²SCAN+rVV10 the top lies below the reactants or the products, so the barrier is only the rise to the higher of those."], "run_times": ["a search for a fragment's poses with the learned potential PET-MAD (112 atoms): 658 s on 16 vCPUs (Intel Xeon).", "a search for a step's saddles with the learned potential PET-MAD (112 atoms): 1,334 s on 16 vCPUs (AMD EPYC).", "rev-vdW-DF2 search for a saddle and its ends in our DFT code, with the learned potential PET-MAD choosing the steps, 2 runs (112 atoms): 458 to 595 s each on 16 vCPUs (Intel Xeon).", "rev-vdW-DF2 relaxation of a slab in our DFT code (108 atoms): 32 s on 16 vCPUs (AMD EPYC).", "rev-vdW-DF2 single point on a slab in our DFT code, with a search for lower electronic states, 3 runs (108 to 112 atoms): 19 to 1,006 s each on 16 vCPUs (AMD EPYC, Intel Xeon).", "r²SCAN+rVV10 single point on a slab in our DFT code, with a search for lower electronic states, 2 runs (108 to 112 atoms): 115 to 193 s each on 16 vCPUs (AMD EPYC).", "optB88-vdW single point on a slab in our DFT code, with a search for lower electronic states, 2 runs (108 to 112 atoms): 45 s each on 16 vCPUs (AMD EPYC).", "RPBE single point on a slab in our DFT code, with a search for lower electronic states, 2 runs (108 to 112 atoms): 34 to 86 s each on 16 vCPUs (AMD EPYC).", "searches for saddles and their ends with a learned potential, and not DFT (112 atoms): 7 s on one shared H100.", "rev-vdW-DF2 force constants of an adsorbate by finite differences in our DFT code (112 atoms): 387 s on 16 vCPUs (AMD EPYC)."]}